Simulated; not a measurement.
{"formula": "Rb4NaH5", "space_group": "R-3m", "property": "relaxed structure and formation energy", "method": {"name": "r²SCAN", "program": "dft", "known_error": "On compounds other than oxides and halides in our tests, it missed measured formation enthalpies by 0.06 eV per atom and volumes by 1.6% on average. Its competing phases and elements may have used any of our builds. Put on one zero, their energies agreed within 0.13 meV per atom in nine of ten, but about one magnetic run in fifty ended in another state."}, "notes": ["A learned potential took the relaxation's first steps, and DFT finished it. No distortion of lower symmetry was looked for, except any that an order of spins or orbitals brings, so the crystal may be unstable against one.", "The hull is built from a list of measured and predicted phases of these elements, in the same method. Most of those were relaxed by a learned potential and then loosely by DFT, which in a few left the potential's cell as it was.", "The formation energy leaves out zero-point energy, which matters with so much hydrogen.", "A label such as Rb1 counts that element's sites, in the structure's order.", "The formation energy is relative to bcc Rb, bcc Na and H₂ molecules.", "Our list of phases has no other structure of this formula, so none was compared.", "The gap in r²SCAN is typically 20 to 30% too narrow, by our tests."], "structure": {"cell": {"a": 4.061, "c": 50.68}, "sites": [["Rb", "6c", 0, 0, 0.2018], ["Rb", "6c", 0, 0, 0.3946], ["Na", "3a", 0, 0, 0], ["H", "3b", 0, 0, 0.5], ["H", "6c", 0, 0, 0.0964], ["H", "6c", 0, 0, 0.3076]], "relaxed_in": "r²SCAN", "before_relaxation": {"source": "a calculated one from the Alexandria database", "space_group": "R-3m", "cell": {"a": 4.066, "c": 50.328}, "sites": [["Rb", "6c", 0, 0, 0.2019], ["Rb", "6c", 0, 0, 0.3944], ["Na", "3a", 0, 0, 0], ["H", "3b", 0, 0, 0.5], ["H", "6c", 0, 0, 0.0964], ["H", "6c", 0, 0, 0.3076]]}}, "values": {"formation_energy_eV_per_atom": -0.224, "energy_above_hull_meV_per_atom": 39, "cohesive_energy_eV_per_atom": 1.8, "band_gap_eV": 3.32, "gap_is_direct": false, "least_direct_gap_eV": 3.37, "density_g_per_cm3": 2.55, "volume_Å3_per_atom": 24.13, "magnetic_order": "none", "dimensions_of_bonding": 3, "is_polar": false, "nearest_neighbours_Å": {"Na–H": 2.68, "Rb–H": 2.94}, "neighbours": {"Rb1": "6 H at 2.94 Å [RbH₆ octahedron]", "Rb2": "6 H (3 at 2.94 and 3 at 2.96 Å) [RbH₆ octahedron, angles 87 to 93°]", "Na": "6 H at 2.68 Å [NaH₆ octahedron, angles 82 to 98°]", "H1": "6 Rb at 2.94 Å", "H2": "6 Rb at 2.94 Å", "H3": "3 Na at 2.68 Å and 3 Rb at 2.96 Å"}, "shortest_distances_of_other_pairs_Å": {"Rb–Na": 3.89}, "lowest_mixture_of_other_formulas": [{"formula": "RbH", "space_group": "Fm-3m", "share_of_atoms": 0.8, "formation_energy_eV_per_atom": -0.257, "structure_is_from": "the Materials Project"}, {"formula": "NaH", "space_group": "Fm-3m", "share_of_atoms": 0.2, "formation_energy_eV_per_atom": -0.288, "structure_is_from": "the Materials Project"}], "energy_above_that_mixture_meV_per_atom": 39}, "notes_on_the_results": {"notes": ["Through its 6 H, Na shares edges with 6 Na. That count leaves out Rb.", "The relaxed crystal is itself among the listed phases, one from Alexandria.", "No moments survive from a start with parallel spins.", "The band gap is indirect, from the zone-boundary point k = (0, 0.5, 1) to the zone-boundary point k = (0.5, 0, 0.5). At their nearest, the two edges' k-points lie 0.19 Å⁻¹ apart. The least direct gap lies at a point near k = (0, 0.49, 0.07). Here k is in the reciprocal axes of the conventional cell."]}, "run_times": {"relaxation_and_ground_state": ["The learned potential PET-MAD, first guess at the structure, which DFT may not use (10 atoms): 13 s on 4 vCPUs (AMD EPYC).", "r²SCAN single point, 2 runs (10 atoms): 9 s (196 k-points) and 10 s (49 k-points, spin-polarised) on 4 vCPUs (Intel Xeon).", "r²SCAN relaxation (10 atoms, 49 k-points, 4 steps): 16 s on 4 vCPUs (Intel Xeon).", "r²SCAN single point with band energies, 3 runs (10 atoms, 49 k-points): from 5 s (bands at 13 k-points) to 11 s (bands at 29 k-points) on 4 vCPUs (Intel Xeon), summing to 24 s.", "Together these used 4.8 vCPU-minutes."]}}